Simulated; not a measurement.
{"formula": "BaZn3In2O7", "space_group": "P6_3mc", "property": "electric field gradients and quadrupole couplings", "method": {"name": "r²SCAN", "program": "dft", "known_error": "In our tests on 74 crystals, 83 quadrupole couplings of various elements lay typically 10% from the measured ones, and within 25% four times in five, though small ones can be far off."}, "notes": ["The gradients are for atoms at rest. Vzz is the tensor's principal value of largest size. A coupling is the size of eQVzz/h, for the isotope's tabulated quadrupole moment Q (Stone, IAEA, INDC(NDS)-0833, 2021). A site's number counts its element's sites in the structure's order.", "Spin–orbit coupling is left out, which can move the gradients at and beside In. In our tests it moved some heavy elements' by next to nothing, and Bi's in Bi₂Se₃ by over half.", "The remaining notes are on the crystal's structure and ground state.", "The gap of an oxide of Zn, Cd, In or tetravalent Sn in r²SCAN is often half the real one."], "caution": "Some of these results are doubtful; see the notes after them.", "structure": {"cell": {"a": 6.354, "c": 10.337}, "sites": [["Ba", "2b", "1/3", "2/3", 0], ["Zn", "6c", 0.1766, 0.8234, 0.3407], ["In", "2a", 0, 0, 0.0982], ["In", "2b", "1/3", "2/3", 0.6567], ["O", "2a", 0, 0, 0.2985], ["O", "6c", 0.1744, 0.8256, 0.5313], ["O", "6c", 0.4921, 0.5079, 0.7824]], "relaxed_in": "r²SCAN", "starting_structure": "a calculated one from the Open Quantum Materials Database"}, "values": {"sites": {"Ba": {"Vzz_1e21_V_per_m2": -2.68, "asymmetry": 0.0, "isotope": "137Ba", "quadrupole_coupling_size_MHz": 15.3, "highest_NQR_line_MHz": 7.64}, "Zn": {"Vzz_1e21_V_per_m2": -4.17, "asymmetry": 0.94, "isotope": "67Zn", "quadrupole_coupling_size_MHz": 12.3, "highest_NQR_line_MHz": 3.29}, "In1": {"Vzz_1e21_V_per_m2": 4.51, "asymmetry": 0.0, "Vzz_axis": "along c (towards a neighbouring O)", "isotope": "115In", "quadrupole_coupling_size_MHz": 84.2, "highest_NQR_line_MHz": 14.0}, "In2": {"Vzz_1e21_V_per_m2": -1.02, "asymmetry": 0.0, "Vzz_axis": "along c", "isotope": "115In", "quadrupole_coupling_size_MHz": 19.0, "highest_NQR_line_MHz": 3.17}, "O1": {"Vzz_1e21_V_per_m2": 2.12, "asymmetry": 0.0, "isotope": "17O", "quadrupole_coupling_size_MHz": 1.31, "highest_NQR_line_MHz": 0.393}, "O2": {"Vzz_1e21_V_per_m2": -5.8, "asymmetry": 0.57, "isotope": "17O", "quadrupole_coupling_size_MHz": 3.59, "highest_NQR_line_MHz": 1.02}, "O3": {"Vzz_1e21_V_per_m2": -5.49, "asymmetry": 0.51, "isotope": "17O", "quadrupole_coupling_size_MHz": 3.4, "highest_NQR_line_MHz": 0.976}}}, "ground_state": {"method": "r²SCAN", "program": "dft", "energy_above_hull_meV_per_atom": 28, "magnetic_order": "none"}, "notes_on_the_results": {"notes": ["By Löwdin's projections, In1's p orbital along the axis of Vzz holds 0.42 electrons, and the two across it 0.44 each on average; In2's p orbital along the axis of Vzz holds 0.42 electrons, and the two across it 0.40 each on average. These counts move charge from anions to cations, so they compare only between sites with like neighbours, and to about 0.03 electron. In our tests an imbalance of under 0.2 electron followed the gradient poorly.", "Where the asymmetry is near 1, Vzz's sign and axis say little."]}, "run_times": {"this_property": ["r²SCAN single point with electric field gradients (26 atoms, 144 k-points): 30 s on 4 vCPUs (AMD EPYC).", "r²SCAN single point (26 atoms, 144 k-points): 65 s on 4 vCPUs (AMD EPYC).", "Together these used 6.3 vCPU-minutes."]}}